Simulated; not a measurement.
{"formula": "ErCuAl", "space_group": "P-62m", "property": "Bader charges", "method": {"name": "r²SCAN, with Bader's analysis of the density", "program": "our DFT code", "known_error": "In our tests on ten compounds of lanthanides with 4f in the core, our DFT code's charge on the lanthanide was 0.03 to 0.08 e higher than VASP's, and no other element's differed by more."}, "notes": ["Sites are numbered by element in the order of the structure's list, and are given only where an element's atoms differ by 0.05 e or more.", "A Bader charge is not an oxidation state: in a salt it's usually smaller, and in an alloy it also counts how the atoms share the space.", "Our own script averages the atoms' charges, and gives any maximum of the density on a bond between two like atoms of a non-metal or metalloid to those atoms.", "Electrons between the atoms, as in an electride, count as an atom's unless the density has a maximum there.", "The remaining notes are on the crystal's structure and ground state.", "Er is calculated as trivalent, with its 4f electrons held in the core, so their moment and levels are left out. Its PAW file is pslibrary's, regenerated with an added f projector that was set by agreement with VASP."], "caution": "The crystal's structure or ground state is in some doubt; see the notes after the results.", "structure": {"cell": {"a": 6.949, "c": 3.957}, "sites": [["Er", "3f", 0.4151, 0, 0], ["Cu", "1a", 0, 0, 0], ["Cu", "2d", "1/3", "2/3", 0.5], ["Al", "3g", 0.7647, 0, 0.5]], "relaxed_in": "r²SCAN", "starting_structure": "a calculated one from the Materials Project"}, "values": {"mean_charges_e": {"Er": 1.47, "Cu": -1.84, "Al": 0.37}, "charges_of_unlike_sites_e": {"Cu1": -2.39, "Cu2": -1.57}, "mean_basin_volumes_Å3": {"Er": 16.4, "Cu": 23.0, "Al": 15.8}}, "ground_state": {"method": "r²SCAN", "program": "our DFT code", "energy_above_hull_meV_per_atom": 0, "magnetic_order_without_4f_moments": "none"}, "notes_on_the_results": {"notes": ["The remaining notes are on the crystal's structure and ground state.", "Learned potentials relaxed some other structures of this formula and put them higher, and DFT didn't calculate them, so one may still be lower."]}, "run_times": {"this_property": ["Our DFT code, r²SCAN single point with Bader charges (9 atoms, 637 k-points): 49 s on 4 vCPUs (AMD EPYC)."]}}